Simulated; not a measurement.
{"formula": "BiInS2", "space_group": "R-3m", "property": "Seebeck coefficient against doping and temperature", "of": {"carriers": "electrons"}, "method": {"name": "Boltzmann equation at a constant relaxation time, on HSE06's bands with spin–orbit coupling, as our own script fitted them to its levels and r²SCAN's", "program": "The DFT code and BoltzTraP2 26.3.1", "known_error": "In our tests on five undoped semimetals at 300 K, it had the wrong sign in two, and missed the measured coefficients by 8 to 79 μV/K, while it gave another, Fe₂VAl, a false gap of about 1 eV. In later tests with the DFT code on ScAs and WSi₂, whose bands overlap by over 1 eV, it had the right signs, and missed their small coefficients by up to 7 μV/K. Our only test on a doped crystal whose bands overlap by over 0.1 eV in r²SCAN was Cu₃SbSe₄, which is really a semiconductor, and there it missed measured coefficients by up to 370 μV/K. Our checks add no k-points between the lines that a note describes, so a value can occasionally be off by several times what they show, above all where many bands cross near an edge, as in a supercell."}, "notes": ["Each mass is that of one parabolic band with as many electrons and the same conductivity or Seebeck coefficient. Those are of the electrons alone, and count the undoped crystal's own among them.", "While one sign of carrier conducts, the coefficient depends on how the relaxation time changes with energy, and not on its length. The second set of values has scattering in proportion to the density of states, which in doped crystals missed measurements by more, nearly always falling short, and sometimes had the wrong sign. Among undoped semimetals it had the measured sign in CoSi, NbP, NbAs, TaAs and ScAs, but on r²SCAN's bands not in Fe₂VAl.", "Doping only moves the Fermi level in the static crystal's bands, which is crude at 10²¹ per cm³. Phonon drag and polarons are left out, and whether the crystal can be so doped or so heated isn't calculated."], "caution": "Some of these results are doubtful; see the notes after them.", "structure": {"cell": {"a": 3.726, "c": 25.308}, "sites": [["Bi", "3a", 0, 0, 0], ["In", "3b", 0, 0, 0.5], ["S", "6c", 0, 0, 0.109]], "relaxed_in": "r²SCAN+rVV10", "starting_structure": "a calculated one from the Alexandria database"}, "values": {"net_doping_per_cm3": [1e+18, 1e+19, 1e+20, 1e+21], "seebeck_coefficient_microvolt_per_K": {"300 K": [-1, -1, -1, -1], "600 K": [-3, -3, -3, -3], "900 K": [-5, -5, -5, -4]}, "seebeck_coefficient_with_scattering_by_density_of_states_microvolt_per_K": {"300 K": [0, 0, 0, 4], "600 K": [1, 1, 1, 7], "900 K": [1, 1, 2, 7]}, "seebeck_coefficient_by_axis_microvolt_per_K": {"a": {"300 K": [-1, -1, -1, -1], "600 K": [-3, -3, -3, -1], "900 K": [-4, -4, -4, -2]}, "c": {"300 K": [null, null, null, -51], "600 K": [null, null, null, -97], "900 K": [null, null, null, -123]}}, "conductivity_over_relaxation_time_1e18_per_ohm_m_s": {"300 K": [300, 300, 310, 310], "600 K": [300, 300, 300, 310], "900 K": [300, 300, 300, 310]}, "conductivity_over_relaxation_time_by_axis_1e18_per_ohm_m_s": {"a": {"300 K": [450, 450, 450, 470], "600 K": [450, 450, 450, 460], "900 K": [450, 450, 450, 460]}, "c": {"300 K": [null, null, null, 12], "600 K": [null, null, null, 15], "900 K": [null, null, null, 18]}}, "undoped_seebeck_coefficient_microvolt_per_K": {"300 K": -1, "600 K": -3, "900 K": -5}, "undoped_seebeck_coefficient_with_scattering_by_density_of_states_microvolt_per_K": {"300 K": 0, "600 K": 1, "900 K": 1}, "undoped_seebeck_coefficient_by_axis_microvolt_per_K": {"a": {"300 K": -1, "600 K": -3, "900 K": -4}, "c": {"300 K": null, "600 K": null, "900 K": null}}, "undoped_conductivity_over_relaxation_time_1e18_per_ohm_m_s": {"300 K": 300, "600 K": 300, "900 K": 300}, "undoped_conductivity_over_relaxation_time_by_axis_1e18_per_ohm_m_s": {"a": {"300 K": 450, "600 K": 450, "900 K": 450}, "c": {"300 K": null, "600 K": null, "900 K": null}}, "undoped_carriers_of_each_sign_per_cm3": {"300 K": 2.8e+21, "600 K": 2.8e+21, "900 K": 2.9e+21}, "fermi_level_above_the_conduction_band_bottom_eV": {"300 K": [1.1, 1.11, 1.12, 1.29], "600 K": [1.1, 1.11, 1.12, 1.29], "900 K": [1.1, 1.1, 1.12, 1.28]}, "conductivity_mass_in_electron_masses": {"300 K": [0.46, 0.46, 0.46, 0.49], "600 K": [0.46, 0.46, 0.46, 0.49], "900 K": [0.46, 0.46, 0.46, 0.49]}, "seebeck_mass_in_electron_masses": {"300 K": [0.38, 0.38, 0.38, 0.36], "600 K": [0.38, 0.38, 0.38, 0.36], "900 K": [0.38, 0.38, 0.38, 0.36]}, "highest_power_factor_over_relaxation_time_1e10_W_per_m_K2_s": {"300 K": null, "600 K": 0.28, "900 K": 0.71}, "doping_at_that_power_factor_per_cm3": {"300 K": null, "600 K": 1e+17, "900 K": 1e+17}, "seebeck_coefficient_at_that_power_factor_microvolt_per_K": {"300 K": null, "600 K": -3, "900 K": -5}, "overlap_of_these_bands_eV": 2.91}, "ground_state": {"method": "r²SCAN+rVV10", "program": "dft", "energy_above_hull_meV_per_atom": 30, "magnetic_order": "none"}, "notes_on_the_results": {"notes": ["The bands are r²SCAN's, corrected by a fit to HSE06's own levels at 59 k-points. Near the edges the fit misses a point that is left out of it by about 1 meV, on average.", "The bands have an overlap of 2.91 eV, against an overlap of 2.83 eV in r²SCAN with spin–orbit coupling. A narrow gap or an overlap can change much with the method, and these results with it.", "Within 0.3 eV of their bottom, the conduction bands have minima at a point near k = (0.33, 0.33, 0) (6 valleys). Here k is in the reciprocal axes of the conventional cell. Valleys with a barrier of under 15 meV between them count as one. Where two bands cross, the interpolation can make the crossing look like a valley.", "The sums count the calculated bands' states within 1.2 eV of the band edges, with BoltzTraP2's limit on the Fermi function's argument (fd._FD_XMAX) set to 60. For the second set, our script finds the mean squared velocity at each energy in bins of 0.005 meV, on up to eight randomly shifted k-meshes.", "BoltzTraP2 interpolated the bands from 2,321 k-points that symmetry leaves distinct, and misses further points in and around the overlap by about 1 meV. The crystal's lattice planes lie up to 8.4 Å apart, so each k-point near a band edge was put on a line of 12 across the zone, at right angles to those planes. As a check, the sums were repeated with lines of half as many, and with a Fourier series that is smoother from one line to the next, and on a coarser mesh of the interpolated bands, each time with other random shifts. That changes the given tables of Seebeck coefficients and conductivities by 1% or less, with a coefficient's size taken as at least 86 μV/K and at most 500. Any that it changes by over 5%, or doesn't give, is null, as is an axis's coefficient wherever its conductivity is. So is any mass or power factor that rests on one, or itself changes by over 10%, or whose best doping isn't settled. The values along an axis are null wherever it conducts under 2% as well as the best, since the fit's errors of a few meV can exceed the bands' own dispersion along it.", "If the real crystal has a gap, even HSE06 may leave it too narrow or closed, since the structure was relaxed without one, which can move the bonds that set it.", "The undoped crystal's own electrons and holes change the coefficient by 10 μV/K or more up to 10²¹ per cm³ at 300 K, up to 10²¹ at 600 K and up to 10²¹ at 900 K, and the second set's often at heavier doping and lower temperature too. Those values hang on the overlap, and on giving electrons and holes the same relaxation time.", "The undoped values hang on the overlap, and the coefficient above all on the assumption that electrons and holes have the same relaxation time. At 600 and 900 K the two sets disagree even in its sign, so the bands alone don't settle it.", "The values without an axis are for grains of all orientations side by side. It can conduct under 5% as well along c as it does at best, so the coefficient there is of little use, and a few carriers of the other sign can set it.", "The highest power factor is sought among the dopings of 10¹⁷ to 10²¹ per cm³ that give the coefficient the carriers' own sign, and leave the Fermi level within 0.5 eV of the overlap. At 600 and 900 K it is still rising at one of those limits. At 600 and 900 K its coefficient is under 100 μV/K in size, so the carriers' own conduction of heat would leave a poor thermoelectric."]}, "run_times": {"this_property": ["r²SCAN single point, 2 runs (4 atoms): 5 s (100 k-points) and 14 s (2,700 k-points) on 4 vCPUs (AMD EPYC).", "r²SCAN single point with band energies (4 atoms, 512 k-points, bands at 267 k-points): 13 s on 4 vCPUs (AMD EPYC).", "r²SCAN+SOC single point with band energies, 9 runs (4 atoms, 578 k-points): from 6 s (bands at 49 k-points) to 19 s (bands at 263 k-points) on 16 vCPUs, summing to 1.8 min.", "Gaussian-process model of a hybrid's correction to the bands, 3 runs: 1 to 2 s each on 4 vCPUs (Intel Xeon), summing to 5 s.", "HSE06+SOC single point with band energies, 2 runs (4 atoms, 100 k-points, light settings): 53 s (bands at 20 k-points) and 61 s (bands at 25 k-points) on 16 vCPUs (AMD EPYC).", "r²SCAN+SOC single point with band energies, 6 runs (4 atoms, 578 k-points): from 20 s (bands at 250 k-points) to 21 s (bands at 249 k-points) on 16 vCPUs (Intel Xeon), summing to 2.0 min.", "BoltzTraP2, band interpolation and Boltzmann transport, 3 runs (4 atoms, 9 bands): from 2.4 min (1,972 irreducible k-points) to 4.6 min (2,321 irreducible k-points) on 16 vCPUs, summing to 11 min.", "BoltzTraP2, band interpolation and Boltzmann transport (4 atoms, 9 bands, 2,321 irreducible k-points): 69 s on 4 vCPUs (AMD EPYC).", "BoltzTraP2, band interpolation and search for valleys (4 atoms, 9 bands, 831 irreducible k-points): 57 s on 4 vCPUs (AMD EPYC).", "Together these used 4.6 vCPU-hours."]}}